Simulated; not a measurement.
{"property": "binding of a point defect to a dislocation", "host": "GaN", "host_structure": "wurtzite", "dislocation": "threading edge (a-type) dislocation", "burgers_vector": "1/3⟨11-20⟩, 3.18 Å long", "line": "[0001]", "glide_plane": "{1-100}", "form": "8 ring (rings as seen along the line), which in r²SCAN lies 0.12 eV/Å above the lowest form found", "defect": "O in place of N", "series": ["Substitutes for N, and its vacancy, at the threading edge (a-type) dislocation (8 ring) in GaN, by defect", "O in place of N at the dislocations of GaN, by dislocation"], "definition": "The defect's energy in the perfect crystal less that at its best place found at the core, each over the same cell without it, so that a positive value means attraction. The defect is defined by the atoms added and removed, and may take any shape. The main value has the Fermi level at the middle of each method's own gap, and on each side the charge that HSE06 makes stable there, among those found. The cores' own bands keep their filling.", "cell": "A periodic cell of 680 atoms, 10.4 Å long along the line, has two straight dislocations of opposite sign. Each lies 18 Å from the nearest other, and the cell was strained to cancel its mean stress, except along the line. One dislocation takes the defect.", "method": "Plane-wave PAW DFT in our DFT code, at 0 K, with no vibrations or spin–orbit coupling. Every run has a cutoff of 330 eV (the middle of its fade, and below the program's default for many elements) and Gaussian smearing of 0.01 eV. r²SCAN relaxed the structures, at its own lattice. The values in HSE06 and a dielectric-dependent r²SCAN hybrid (18.4% exact exchange, which is 1/ε∞ in r²SCAN) are single points on those. Each supercell's energy follows our DFT code's search for lower electronic states, magnetic ones included. The reference is a perfect supercell of 672 atoms with the same length along the line. Forces are under 0.02 eV/Å, at the k-point (¼, ¼, ¼). Charged cells have Kumagai and Oba's correction, with r²SCAN's static permittivity (a mean of 9.9), and the two cells are aligned by the potential at the atoms farthest from the cores. A charge counts only where our own test finds its carriers bound to the defect, and not spread through the cell or along a core. A carrier that only a hybrid's own relaxation would trap is missed.", "search": "At the core the learned potential PET-MAD made 60 relaxations, from unlike sites and from random leaps. At each charge of the main search another learned potential relaxed 40 starts. DFT relaxed 26 structures: the lowest of those and some sites picked for their strain or bonding, and at other charges its own lowest and some with a bond opened. The perfect crystal was searched likewise, with 3 in DFT.", "known_errors": "This kind of calculation missed its small check against measurements. In Si, r²SCAN binds neutral O 44% and neutral B 90% more strongly than measured, and neutral Au 53% more weakly, though measurements average over sites. A weaker check of sites, mostly against images of nitride alloys, passed with 9 of 10: in eight cases in GaN, AlN and diamond (four from one experiment) r²SCAN puts the solute on the observed side of the core, as its size alone would, and in GaN it picks the dislocation that gathers more Al, but not the one that gathers more Mg. Binding energies in other hosts, and the charge levels, are unchecked. In 15 repeats, a cell with 1.8 times the atoms changed r²SCAN's binding by 0.025 eV (3%) on average, and by up to 0.08 eV (20%) for a charged dopant in GaAs. In 5, a longer line changed it by 0.016 eV (1%) on average. In 29 random cases, two searches from different seeds, one twice as wide and neither with exchanges of atoms, gave main values within 0.05 eV in 25. For a vacancy and an interstitial in SiC they differed by 0.6 and 0.7 eV (19 and 66%). In 6 cases the energy at some charge differed by over 0.1 eV, so the other charges and the levels are less sure. On 67 bindings in 14 semiconductors, r²SCAN in VASP differed by 0.024 eV (2%) on average, and at most by 0.18 eV (43%), for Cu in InP. That leaves out five in which VASP ended in another spin state, and those in which it gave no value. In 58 tests of r²SCAN, PBEsol and RPBE on small cells, these settings gave forces within 0.5% of those at 600 eV with the default cores.", "doubts": ["Some of these results are doubtful; see the notes after them."], "charge": {"at_the_core": 1, "in_the_perfect_crystal": 1}, "binding_energy_eV": {"r²SCAN": 1.14, "HSE06": 1.15, "dielectric-dependent r²SCAN hybrid": 1.19}, "agreement": "All find attraction. They span 0.05 eV, or 4% of their mean size.", "by_charge": {"+1": {"r²SCAN at the core": "3 Ga at 1.83–1.88 Å, 0.0 μB", "r²SCAN in the perfect crystal": "4 Ga at 2.03–2.04 Å, 0.0 μB", "binding_eV": {"r²SCAN": 1.14, "HSE06": 1.15}}, "0": {"r²SCAN at the core": "3 Ga at 1.84–1.92 Å, 1.0 μB", "r²SCAN in the perfect crystal": "leaves electrons in a band"}, "−1": {"r²SCAN at the core": "3 Ga at 1.82–1.98 Å, 0.0 μB", "r²SCAN in the perfect crystal": "leaves electrons in a band"}, "−2": {"r²SCAN at the core": "3 Ga at 1.82–1.98 Å, 1.0 μB, but not stable while the clean core is neutral, so the core itself may hold these carriers", "r²SCAN in the perfect crystal": "not calculated"}, "−3": {"r²SCAN at the core": "3 Ga at 1.82–1.98 Å, 0.0 μB, but not stable while the clean core is neutral, so the core itself may hold these carriers", "r²SCAN in the perfect crystal": "not calculated"}}, "charge_levels": {"about": "Transitions between the charges that count, in eV above the perfect crystal's valence edge, so with no shallow, hydrogen-like ones. HSE06 has only the charges that r²SCAN makes stable, or nearly so, in or near its gap, at the core or in the crystal. The core's are given only within the window in which the clean core stays neutral, as judged by the clean array's bands and by opening or forming a bond to trap two carriers, with like trials of one. Here it's narrowed by a deeper trap, which separate runs found by relaxing a guest's charged form without the guest.", "r²SCAN": {"crystal's_gap": 2.37, "in_the_perfect_crystal": "none found", "window": [0.5, 2.03], "at_the_core": {"+1/0": 1.29, "0/−1": 1.54}, "binding_eV_with_the_Fermi_level_at_the_window's_ends": [1.14, 2.37]}, "HSE06": {"crystal's_gap": 3.21, "in_the_perfect_crystal": "none found", "window": [0.65, 2.76], "at_the_core": {"+1/0": 1.92, "0/−1": 2.08}, "binding_eV_with_the_Fermi_level_at_the_window's_ends": [1.15, 2.68]}}, "by_place": {"about": "r²SCAN's binding at each unlike place that it relaxed, with the charge +1 there and in the perfect crystal. It leaves out 1 where the defect didn't hold that charge or the other dislocation changed, which may be lower.", "columns": ["x from the core's middle (Å)", "y", "the clean site's volume (% over the crystal's)", "nearest atoms", "binding (eV)"], "rows": [[-0.1, -0.6, 4.4, "3 Ga at 1.83–1.88 Å", 1.14], [0.0, -0.5, 4.4, "3 Ga at 1.84–1.88 Å", 1.13], [-0.8, 2.6, 10.5, "3 Ga at 1.86–1.98 Å", 0.85], [3.8, 2.7, 3.4, "3 Ga at 1.93–1.95 Å", 0.7], [2.5, 1.4, 15.1, "3 Ga at 1.88–1.94 Å", 0.59], [1.4, -1.5, -7.5, "4 Ga at 1.90–1.99 Å", 0.17], [13.5, -0.6, -0.8, "4 Ga at 2.02–2.04 Å", 0.01, "between the dislocations"]]}, "structures_in_r²SCAN": {"about": "Of the main states. Atoms are given in Å from the guest, with z along the line, and at the core y normal to {1-100}. The crystal's nearest neighbours are 1.95 Å apart. A Löwdin charge depends on its basis, and suits only a comparison of the two places.", "clean_core": {"period_ang": 5.18, "in_5.18_ang_of_line": {"rings_of_3_4_5_or_7_atoms": {}, "atoms_without_their_four_usual_neighbours": {"Ga bonded to 3 N": 1, "N bonded to 3 Ga": 1}}, "shortest_and_longest_bonds_ang": {"Ga–N": [1.82, 2.22]}, "least_and_greatest_bond_angle_deg": [90, 129]}, "at_the_core": {"ang_from_the_core's_middle": 0.6, "side": "the extra half-plane's (compressed)", "clean_site's_Voronoi_volume_percent_over_the_crystal's": 4.4, "clean_site's_neighbours": {"Ga": 3}, "electron's_potential_energy_at_the_clean_site_over_the_far_atoms'_eV": 0.89, "nearest_atoms": "3 Ga at 1.83–1.88 Å", "ang_off_its_site": 0.19, "host_atoms_that_moved_over_0.3_bonds": 0, "Lowdin_charge_e": -0.69, "moment_added_to_the_cell_muB": 0.0, "charge_correction_eV": 0.06, "atoms": ["O 0.00 0.00 0.00", "Ga 0.01 -0.08 -1.83", "Ga -1.50 -0.84 0.76", "Ga 1.49 -0.86 0.76", "N 2.68 0.45 0.11", "N -2.69 0.47 0.11", "N -0.02 2.94 0.18", "N -1.48 -2.61 0.09", "N 1.47 -2.62 0.09", "Ga 1.96 2.19 0.77", "N -1.50 -0.85 -2.52", "N 1.49 -0.87 -2.52", "Ga -1.99 2.22 0.77", "N -1.46 -0.83 2.65", "N 1.46 -0.85 2.65", "Ga 2.72 0.42 -1.83", "Ga -2.72 0.45 -1.83"]}, "in_the_perfect_crystal": {"nearest_atoms": "4 Ga at 2.03–2.04 Å", "ang_off_its_site": 0.0, "host_atoms_that_moved_over_0.3_bonds": 0, "Lowdin_charge_e": -0.66, "moment_added_to_the_cell_muB": 0.0, "charge_correction_eV": 0.06, "atoms": ["O 0.00 0.00 0.00", "Ga -1.66 0.96 0.66", "Ga 0.00 -1.92 0.66", "Ga 1.66 0.96 0.66", "Ga 0.00 0.00 -2.04", "N -1.59 0.92 -2.58", "N 1.59 0.92 -2.58", "N 0.00 -1.84 -2.58", "N 1.58 0.91 2.59", "N 0.00 -1.83 2.59", "N -1.58 0.91 2.59", "N 1.58 2.75 0.00", "N -1.58 2.75 0.00", "N -1.59 -2.74 0.00", "N 3.17 -0.01 0.00", "N -3.17 -0.01 0.00", "N 1.59 -2.74 0.00", "Ga 0.00 0.00 3.24"]}}, "notes_on_the_results": {"doubts": ["With the guest replaced by N again, the dislocation relaxed up to 0.29 eV below the clean cell in r²SCAN. In every method such a fall is taken off the binding of each state whose core has changed in that way, which the main one's hasn't. A state that is only about halfway there is unsure by the whole fall, and a level includes any difference between its two charges' falls."]}, "run_times": ["r²SCAN relaxation of the host alone in the dipole's cell, with a search for lower electronic states, in our DFT code (680 atoms): 1,029 s on 32 vCPUs (AMD EPYC).", "a search of a defect's sites and shapes, with the learned potential PET-MAD, 2 runs (672 to 680 atoms): 313 to 426 s each on 16 vCPUs (AMD EPYC).", "r²SCAN relaxation of the defect in the dipole's cell, with a search for lower electronic states, in our DFT code, 26 runs (680 atoms): 37 to 177 s each on one H100.", "relaxations with a learned potential, and not DFT, 8 runs (672 to 680 atoms): 5 to 29 s each on one shared H100.", "r²SCAN relaxation of the host after the guest has left, in the dipole's cell, with a search for lower electronic states, in our DFT code, 6 runs (680 atoms): 41 to 53 s each on one H100.", "HSE06 single point of the defect in the dipole's cell, with a search for lower electronic states, in our DFT code, 5 runs (680 atoms): 95 to 96 s each on one H100.", "HSE06 single point of the host alone in the dipole's cell, with a search for lower electronic states, in our DFT code (680 atoms): 77 s on one H200.", "HSE06 single point of the host after the guest has left, in the dipole's cell, with a search for lower electronic states, in our DFT code (680 atoms): 84 s on one H100.", "r²SCAN relaxation of carriers that the clean core traps, in the dipole's cell, with a search for lower electronic states, in our DFT code, 2 runs (680 atoms): 3,060 to 13,334 s each on 32 vCPUs (AMD EPYC).", "r²SCAN relaxation of carriers that the clean core traps, in the dipole's cell, with a search for lower electronic states, in our DFT code, 7 runs (680 atoms): 47 to 89 s each on one H100.", "HSE06 single point of carriers that the clean core traps, in the dipole's cell, with a search for lower electronic states, in our DFT code (680 atoms): 86 s on one H100.", "dielectric-dependent r²SCAN hybrid single point of the defect in the dipole's cell, with a search for lower electronic states, in our DFT code (680 atoms): 110 s on one H100.", "dielectric-dependent r²SCAN hybrid single point of the host alone in the dipole's cell, with a search for lower electronic states, in our DFT code (680 atoms): 110 s on one H100.", "r²SCAN relaxation of the host alone in the perfect supercell, with a search for lower electronic states, in our DFT code (672 atoms): 531 s on 32 vCPUs (AMD EPYC).", "r²SCAN relaxation of the defect in the perfect supercell, with a search for lower electronic states, in our DFT code, 3 runs (672 atoms): 925 to 2,158 s each on 32 vCPUs (AMD EPYC, Intel Xeon).", "HSE06 single point of the defect in the perfect supercell, with a search for lower electronic states, in our DFT code (672 atoms): 81 s on one H100.", "HSE06 single point of the host alone in the perfect supercell, with a search for lower electronic states, in our DFT code (672 atoms): 81 s on one H100.", "dielectric-dependent r²SCAN hybrid single point of the defect in the perfect supercell, with a search for lower electronic states, in our DFT code (672 atoms): 105 s on one H100.", "dielectric-dependent r²SCAN hybrid single point of the host alone in the perfect supercell, with a search for lower electronic states, in our DFT code (672 atoms): 99 s on one H200."]}